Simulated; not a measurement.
{"formula": "Cr2Ga", "space_group": "I4/mmm", "property": "magnetic moments under pressure", "method": {"name": "r²SCAN, from cells of slightly less and more volume with the shape and atoms relaxed, at 0 K", "program": "dft", "known_error": "In our tests of r²SCAN on three strongly magnetic metals, the net moment's fall with pressure was within 12% of the measured one in two of them, but three times too small in YFe₂, and in 29 crystals whose d ln m/d ln V was 1 or more, another meta-GGA found no magnetic order in half, and typically differed by a factor of two in the rest."}, "notes": ["r²SCAN can give V, Cr or Mn moments that are too large, or that the real metal lacks, and may then make it far too soft. In one test, on ten metals in which a third or more of the atoms were of those elements and had at least 1 μB, three bulk moduli were 24 to 43% below the measured ones, and the rest within 18%.", "The remaining notes are on the crystal's structure and ground state.", "r²SCAN puts the magnetic metals Cr, Fe and Co too low in energy beside many of their compounds, so one that has been made can seem unstable, most of all where that element is among its competing phases.", "r²SCAN can give a metal moments that are too large, or that the real one lacks, and can choose the wrong order.", "r²SCAN's large moments on Cr made several metals' volumes over 5% too large in our tests."], "values": {"log_moment_slope_with_log_volume": 1.62, "hydrostatic_bulk_modulus_GPa": 99.8}, "structure": {"cell": {"a": 3.036, "c": 8.832}, "sites": [["Cr", "4e", 0, 0, 0.3277], ["Ga", "2a", 0, 0, 0]], "relaxed_in": "r²SCAN", "starting_structure": "a calculated one, made by putting other elements into a structure from the Materials Project or the Crystallography Open Database and relaxing it with the learned potential PET-OMat"}, "ground_state": {"method": "r²SCAN", "program": "dft", "energy_above_hull_meV_per_atom": 13, "magnetic_order": "antiferromagnetic"}, "notes_on_the_results": {"notes": ["With 2% less and more volume (steps of 0.02 in ln V), and the shape and atoms relaxed, in the same magnetic order, the pressure changes by +2.08 and −1.91 GPa, which is a bulk modulus of 99.8 GPa. Each 1% of volume changes a by 0.28% and c by 0.44%.", "The integral of the spin density's size, which is 1.97 μB per atom, changes by −3.34% when squeezed and by +3.12% when stretched, so d ln m/d ln V is 1.62."]}, "run_times": {"this_property": ["r²SCAN relaxation in a fixed cell, 5 runs (6 atoms, 1,024 k-points, spin-polarised): from 6 s (1 step) to 11 s (3 steps) on 16 vCPUs (AMD EPYC), summing to 43 s."]}}